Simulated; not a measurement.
{"material": "amorphous Al₇₆Si₂₄ oxynitride with 20% N", "family": "silicate glasses and oxynitrides", "design": {"base": "Al", "second": "Si", "second_percent": 24, "third": null, "third_percent": 0, "fourth": null, "fourth_percent": 0, "nitrogen": 20}, "nominal_atomic_percent": {"Al": 30.74, "N": 11.91, "O": 47.65, "Si": 9.71}, "method": "One cell of this glass, which learned potentials quenched from the melt and DFT then relaxed. One cell's values scatter about the glass's. Springs kept the hot anions from pairing. So fast a quench leaves more disorder than a real glass has, and the composition may really crystallise or unmix. VASP then calculated the cells in r²SCAN+rVV10 at one k-point, without spin. A cell counts as relaxed if no force is over 0.15 eV/Å. A learned potential proposes how the ions follow a strain or a field, and directions in which it slides are pinned. That can leave one cell's modulus a fifth too high. The moduli are Voigt's averages, an upper bound. Neighbours are counted within 1.32 times the cation's usual distance to its three nearest anions, and their means are over the cations. The mean bond length averages each kind of bond's median. The formation energy is from the elements' crystals and molecules, whose runs had their own cutoff and k-meshes, with no correction. The electrons' responses are plain r²SCAN's. The spectrum is of independent electrons on a finer mesh, with the empty bands raised by HSE06's shift. Tauc's line is fitted where α is 30,000 to 200,000 per cm, and no gap is given where it ends well below the cells' lowest transitions. The index is at 633 nm, from ε∞ in a finite field, with that spectrum's dispersion.", "check_against_measurements": {"summary": "Against measurements on dense films and bulk glasses of oxides and oxynitrides, this method's mean error, and its root-mean-square error in a change, were: density 1% low and 5% (45 cases); Young's modulus 18% low and 21% (29 cases); index 1% high and 3% (34 cases); dielectric constant κ 3% low and 37% (76 cases); Tauc gap 13% low and 23% (31 cases, and 1 with no value). Over amorphous materials of all sorts, they were 1% high and 2% for 50 bond lengths, and 1% high and 13% for 53 coordination numbers. No formation energy or thermal conductivity was compared.", "properties": {"density": {"bar": "met", "least_change_taken_as_resolved": "12%"}, "Young's modulus": {"bar": "missed, with an error in a change of 21% (23% among films), against a bar of 11% and 64% for predicting no change", "least_change_taken_as_resolved": "26%"}, "refractive index": {"bar": "missed, with an error in a change of 4.1% among films, against a bar of 3.5% and 19% for predicting no change", "least_change_taken_as_resolved": "7%"}, "dielectric constant κ": {"bar": "missed, with an error in a change of 37% (45% among films), against a bar of 15% and 90% for predicting no change", "least_change_taken_as_resolved": "57%"}, "Tauc gap": {"bar": "missed, with an error in a change of 23%, against a bar of 9% and 39% for predicting no change", "least_change_taken_as_resolved": "26%"}, "mean bond length": {"bar": "missed, with an error in a change of 2.7% among films, against a bar of 2% and 22% for predicting no change", "least_change_taken_as_resolved": "4%"}, "mean coordination number": {"bar": "missed, with an error in a change of 13% (15% among films), against a bar of 10% and 69% for predicting no change", "least_change_taken_as_resolved": "17%"}}}, "atoms_in_the_cell": {"Al": 32, "N": 12, "O": 50, "Si": 10}, "density_g_per_cm3": 3.031, "youngs_modulus_gpa": 154.01, "mean_coordination": 4.31, "mean_bond_length_angstrom": 1.798, "formation_energy_ev_per_atom": -2.756, "bulk_modulus_gpa": 106.889, "shear_modulus_gpa": 61.122, "failures": [], "structure_from_the_learned_potential": {"cubic_cell_side_angstrom": 10.507, "positions_angstrom": {"Al": [[5.963, 5.621, 6.589], [10.359, 6.763, 4.027], [6.275, 3.168, 0.301], [0.211, 4.324, 8.971], [9.827, 7.203, 9.277], [4.406, 3.146, 8.346], [10.156, 0.56, 2.693], [7.291, 0.86, 1.809], [6.313, 2.66, 5.961], [1.841, 2.224, 6.585], [1.507, 5.216, 6.21], [1.379, 8.662, 2.229], [3.44, 7.683, 6.973], [5.209, 1.152, 3.263], [8.998, 3.461, 2.014], [1.884, 1.764, 9.674], [2.43, 6.617, 9.102], [7.119, 8.802, 3.805], [2.319, 6.128, 3.092], [2.222, 1.113, 3.459], [6.101, 9.132, 0.088], [8.842, 2.279, 9.839], [9.298, 3.183, 6.763], [1.923, 9.257, 9.576], [7.073, 0.894, 8.396], [0.619, 9.982, 5.156], [7.996, 0.387, 5.061], [3.641, 3.697, 4.546], [4.401, 8.781, 2.984], [3.045, 4.425, 0.189], [9.309, 8.541, 6.197], [5.403, 6.029, 3.399]], "N": [[7.98, 3.333, 5.478], [2.226, 0.864, 5.383], [2.161, 9.492, 0.844], [0.106, 2.009, 7.033], [4.965, 9.581, 1.414], [6.447, 4.847, 9.866], [7.595, 5.611, 7.423], [10.309, 9.835, 6.823], [3.505, 0.529, 9.817], [6.88, 0.197, 3.536], [10.389, 4.751, 7.085], [8.978, 6.007, 5.017]], "O": [[9.363, 5.467, 9.46], [5.294, 3.919, 6.935], [2.352, 6.295, 7.3], [7.597, 9.863, 0.838], [9.51, 7.32, 7.467], [3.88, 5.992, 10.127], [4.458, 3.393, 10.096], [9.666, 0.474, 4.408], [0.941, 1.668, 2.352], [1.353, 9.992, 3.468], [3.869, 5.35, 3.97], [2.197, 2.833, 0.594], [8.192, 8.028, 2.65], [5.979, 9.989, 8.976], [2.409, 4.856, 1.811], [5.448, 5.721, 1.692], [2.492, 3.754, 5.919], [7.176, 1.1, 6.538], [2.53, 2.957, 3.419], [6.112, 7.485, 10.227], [6.029, 2.139, 1.843], [4.955, 6.962, 6.708], [1.726, 4.99, 9.534], [4.35, 10.121, 4.288], [5.352, 1.679, 8.108], [8.271, 3.533, 0.461], [0.975, 7.652, 9.51], [7.965, 4.452, 2.967], [0.098, 4.004, 2.253], [5.678, 7.774, 3.664], [7.064, 1.701, 10.022], [8.905, 7.928, 10.482], [8.888, 0.736, 8.754], [6.365, 5.357, 4.781], [3.168, 8.294, 8.651], [7.81, 9.082, 5.436], [4.149, 10.29, 7.063], [1.004, 0.272, 9.01], [0.662, 7.045, 2.488], [10.078, 9.564, 1.743], [2.689, 8.706, 5.755], [5.019, 2.459, 4.633], [8.888, 1.61, 1.962], [2.998, 7.766, 2.875], [10.403, 8.297, 4.842], [8.361, 3.337, 8.392], [1.301, 5.833, 4.585], [3.591, 0.964, 2.292], [0.11, 2.697, 9.696], [2.704, 2.512, 8.172]], "Si": [[1.54, 3.302, 2.074], [3.563, 10.405, 0.935], [4.563, 0.271, 8.551], [7.821, 4.87, 8.937], [7.918, 4.739, 4.525], [8.75, 8.741, 1.317], [3.385, 10.153, 5.633], [5.513, 6.068, 0.096], [10.3, 0.574, 7.86], [9.108, 5.88, 6.712]]}}, "structure_relaxed_by_dft": {"cubic_cell_side_angstrom": 10.499, "positions_angstrom": {"Al": [[5.961, 5.617, 6.591], [10.334, 6.765, 4.015], [6.261, 3.173, 0.317], [0.216, 4.292, 8.954], [9.825, 7.184, 9.267], [4.408, 3.156, 8.352], [10.145, 0.572, 2.68], [7.277, 0.869, 1.771], [6.299, 2.648, 5.978], [1.845, 2.227, 6.586], [1.506, 5.212, 6.197], [1.37, 8.668, 2.229], [3.444, 7.678, 6.963], [5.215, 1.162, 3.268], [8.987, 3.477, 1.996], [1.89, 1.758, 9.672], [2.434, 6.604, 9.089], [7.114, 8.796, 3.796], [2.308, 6.133, 3.089], [2.225, 1.116, 3.459], [6.097, 9.114, 0.077], [8.84, 2.261, 9.861], [9.279, 3.17, 6.751], [1.921, 9.243, 9.57], [7.082, 0.89, 8.402], [0.609, 9.982, 5.145], [7.986, 0.394, 5.048], [3.645, 3.7, 4.547], [4.399, 8.777, 2.981], [3.038, 4.419, 0.192], [9.294, 8.536, 6.191], [5.4, 6.02, 3.396]], "N": [[7.961, 3.323, 5.474], [2.217, 0.865, 5.381], [2.149, 9.499, 0.842], [0.113, 2.021, 7.051], [4.957, 9.562, 1.401], [6.424, 4.829, 9.839], [7.59, 5.592, 7.428], [10.29, 9.837, 6.812], [3.508, 0.536, 9.808], [6.881, 0.202, 3.515], [10.382, 4.744, 7.068], [8.959, 6.005, 5.013]], "O": [[9.37, 5.447, 9.442], [5.278, 3.926, 6.936], [2.361, 6.286, 7.287], [7.589, 9.843, 0.832], [9.494, 7.317, 7.467], [3.872, 5.99, 10.12], [4.449, 3.39, 10.106], [9.652, 0.492, 4.391], [0.94, 1.679, 2.36], [1.343, 9.994, 3.463], [3.86, 5.351, 3.964], [2.196, 2.828, 0.601], [8.194, 8.012, 2.652], [5.978, 9.981, 8.968], [2.4, 4.862, 1.809], [5.441, 5.698, 1.688], [2.49, 3.752, 5.911], [7.186, 1.093, 6.541], [2.54, 2.96, 3.416], [6.124, 7.466, 10.21], [6.02, 2.154, 1.858], [4.963, 6.97, 6.694], [1.735, 4.969, 9.507], [4.35, 10.112, 4.282], [5.366, 1.693, 8.104], [8.257, 3.562, 0.442], [0.981, 7.634, 9.5], [7.945, 4.447, 2.96], [0.092, 4.011, 2.278], [5.678, 7.765, 3.648], [7.058, 1.684, 10.049], [8.908, 7.901, 10.478], [8.886, 0.724, 8.767], [6.351, 5.348, 4.783], [3.165, 8.288, 8.638], [7.803, 9.081, 5.42], [4.157, 10.3, 7.05], [1.016, 0.263, 8.999], [0.657, 7.05, 2.481], [10.063, 9.565, 1.74], [2.686, 8.7, 5.753], [5.012, 2.453, 4.644], [8.882, 1.621, 1.918], [2.99, 7.771, 2.876], [10.393, 8.296, 4.839], [8.359, 3.308, 8.389], [1.291, 5.837, 4.577], [3.596, 0.95, 2.299], [0.111, 2.681, 9.717], [2.711, 2.509, 8.168]], "Si": [[1.538, 3.306, 2.08], [3.559, 10.398, 0.93], [4.567, 0.28, 8.542], [7.822, 4.847, 8.942], [7.903, 4.728, 4.522], [8.744, 8.727, 1.313], [3.383, 10.15, 5.624], [5.51, 6.053, 0.09], [10.298, 0.572, 7.86], [9.095, 5.872, 6.71]]}}, "run_times": ["melt and quench on the learned potential PET-MAD-S 1.6 (with VASP's single points, to correct its pressure), 6 runs (99 to 104 atoms): 5,700 to 6,397 s each on 4 vCPUs (AMD EPYC).", "r²SCAN+rVV10 relaxation in VASP, 6 runs (99 to 104 atoms): 204 to 661 s each on 16 vCPUs (AMD EPYC).", "r²SCAN response to a field in VASP, 4 runs (99 to 104 atoms): 556 to 803 s each on 16 vCPUs (AMD EPYC).", "r²SCAN+rVV10 force constants in VASP, 4 runs (99 to 104 atoms): 377 to 669 s each on 16 vCPUs (AMD EPYC).", "r²SCAN+rVV10 elastic constants in VASP, 6 runs (99 to 104 atoms): 585 to 986 s each on 16 vCPUs (AMD EPYC).", "HSE06 levels in VASP, 4 runs (99 to 104 atoms): 108 to 123 s each on 16 vCPUs (AMD EPYC).", "r²SCAN optical spectrum in VASP, 4 runs (99 to 104 atoms): 339 to 386 s each on 16 vCPUs (AMD EPYC, Intel Xeon)."]}